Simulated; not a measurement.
{"subject": "Segregation of Pd to the coincidence interface of Ru(0001) with β-Si3N4(0001)", "series": ["Guests at the coincidence interface of Ru(0001) with β-Si3N4(0001), in which the guest changes", "Pd at the interfaces of Ru (hcp), in which the other material or the faces that meet changes"], "method": "Plane-wave PAW r²SCAN, at a cutoff of 510 eV, with no spin–orbit coupling, zero-point energy or entropy. The periodic cell has 318 sites and one guest for every 1.58 nm² of the interface, 13.5 Å from its images. Its size is fixed, and its second interface, whose atoms are held, is 12.5 Å away across the Ru. The learned potential PET-MAD proposed forms at the interface from 33 starts. r²SCAN relaxed 7 of those forms, mostly the likeliest to be lowest. The perfect crystal, in a cell of 96 sites, was searched likewise. The starts had the guest both on sites and in holes, and an atom that it replaces goes to the perfect crystal. A guest beside a vacancy wasn't tried, and a large one may lie lower there. Nor was it tried on the sites of the Si3N4 or inside that, where it may lie lower. Relaxations ran to 0.015 eV/Å, looser than the program's default, on 2 k-points with a Gaussian smearing of 0.25 eV. Each energy is a single point on 16 k-points, at a smearing of 0.15 eV, with a search for lower electronic states, extrapolated to no smearing. In those the program solves a few k-points and interpolates to the rest, which isn't its default, and the search's trials take a coarser mesh. The other cells' meshes are about as dense. The other methods are such single points on r²SCAN's lowest structures, scaled to their own volume of Ru: PBEsol (480 eV, lengths × 0.9954) and RPBE (480 eV, lengths × 1.0116). Neighbours are an element's atoms up to 1.25 times as far as its nearest. A segregation energy is a form's energy less that of the guest's lowest form in the perfect crystal, so a negative one means that the interface binds it. Whether the guest would dissolve or precipitate isn't tested.", "known_errors": "In our tests on 6 cases at interfaces, twice the area moved the lowest segregation energy by 0.04 eV on average (8% of the mean size, and at most 0.11 eV), and the change in the work of separation by 0.07 eV on average (8% of the mean size, and at most 0.18 eV). Harder searches on other potentials found a form over 0.05 eV lower, in the bulk or at the interface, in none of 20 random cases, and on the faces in 4 of 20. None of those tests had a compound wire or SiO2. ", "lab_check": "Too few measurements could be compared to pass or fail our segregation energies at interfaces. Against the only one, a loosely measured enthalpy at Al's interface with Al₂O₃, r²SCAN bound the guest too weakly, by 57% of the measured size.", "clean_interface": {"method": "r²SCAN", "surface_cells_of_wire_and_partner": [25, 3], "angle_between_their_shortest_lattice_vectors_deg": 30.0, "wire_strain_percent": 0, "partner_principal_strains_percent": [2.6, 2.6], "wire_thickness_A": 12.5, "partner_thickness_A": 12.0, "wire_atoms_in_a_full_layer": 25, "wire_atoms_added_at_the_interface": 0, "wires_outer_layers": [{"atoms": 25, "spacing_from_the_partners_first_layer_A": 2.01}], "pairs_across_the_interface": {"Ru-N": {"shortest_A": 2.09, "within_2.6_A": {"pairs_per_nm2": 11.4, "mean_A": 2.26}}, "Ru-Si": {"shortest_A": 2.3, "within_3.08_A": {"pairs_per_nm2": 17.1, "mean_A": 2.69}}}, "work_of_separation_J_m2": 2.63, "work_of_parting_one_layer_within_the_wire_J_m2": 5.14, "found_by": "learned potentials' searches over translations and the number of the wire's atoms, with the lowest forms relaxed in r²SCAN. The orientation and termination were chosen, and the interface was kept sharp."}, "in_the_perfect_crystal": [{"form": "in place of Ru", "r²SCAN": {"site_without_the_guest": {"neighbours": "12 Ru at a mean 2.67 Å", "Voronoi_volume_A3": 13.5}, "guest_to_neighbours_A": {"Ru": [2.67, 2.67, 2.67, 2.67, 2.67, 2.67, 2.72, 2.72, 2.72, 2.72, 2.72, 2.72]}, "guest_Voronoi_volume_A3": 13.9, "largest_move_of_the_host_A": 0.03, "guest_Bader_charge_e": -0.28}}], "at_the_interface": [{"form": "in place of Ru, 1.0 Å from the plane (the roomiest site)", "such_places_per_nm2": 1.89, "r²SCAN": {"site_without_the_guest": {"neighbours": "9 Ru at a mean 2.66 Å, 4 N at a mean 3.35 Å and 2 Si at a mean 3.29 Å", "Voronoi_volume_A3": 15.1}, "guest_to_neighbours_A": {"Ru": [2.65, 2.7, 2.73, 2.73, 2.74, 2.76, 2.76, 2.79, 2.79], "Si": [2.78, 3.35], "N": [2.93, 2.97, 3.45, 3.46, 3.66]}, "guest_Voronoi_volume_A3": 15.5, "largest_move_of_the_host_A": 0.05, "guest_Bader_charge_e": -0.19, "segregation_energy_eV": -0.87}}, {"form": "in place of Ru, 1.2 Å from the plane", "such_places_per_nm2": 1.89, "r²SCAN": {"site_without_the_guest": {"neighbours": "1 Si at a mean 2.30 Å, 9 Ru at a mean 2.63 Å and 5 N at a mean 3.41 Å", "Voronoi_volume_A3": 13.3}, "guest_to_neighbours_A": {"Si": [2.23], "Ru": [2.61, 2.61, 2.67, 2.67, 2.67, 2.68, 2.7, 2.72, 2.88], "N": [3.01, 3.19, 3.2, 3.51, 3.73]}, "guest_Voronoi_volume_A3": 13.9, "largest_move_of_the_host_A": 0.06, "guest_Bader_charge_e": -0.77, "segregation_energy_eV": -0.78}}, {"form": "in place of Ru, 1.0 Å from the plane", "such_places_per_nm2": 1.89, "r²SCAN": {"site_without_the_guest": {"neighbours": "1 N at a mean 2.49 Å, 9 Ru at a mean 2.68 Å and 1 Si at a mean 2.62 Å", "Voronoi_volume_A3": 14.9}, "guest_to_neighbours_A": {"Si": [2.52], "N": [2.61, 3.25], "Ru": [2.64, 2.66, 2.71, 2.73, 2.76, 2.76, 2.78, 2.79, 2.83]}, "guest_Voronoi_volume_A3": 15.8, "largest_move_of_the_host_A": 0.19, "guest_Bader_charge_e": -0.23, "segregation_energy_eV": -0.64}}, {"form": "in place of Ru, 1.0 Å from the plane", "such_places_per_nm2": 0.63, "r²SCAN": {"site_without_the_guest": {"neighbours": "9 Ru at a mean 2.62 Å and 4 N at a mean 3.22 Å", "Voronoi_volume_A3": 15.0}, "guest_to_neighbours_A": {"Ru": [2.64, 2.64, 2.65, 2.7, 2.7, 2.7, 2.74, 2.74, 2.74], "N": [3.09, 3.09, 3.09, 3.1], "Si": [3.63, 3.63, 3.63, 4.15, 4.15, 4.15]}, "guest_Voronoi_volume_A3": 15.6, "largest_move_of_the_host_A": 0.05, "guest_Bader_charge_e": -0.15, "segregation_energy_eV": -0.59}}, {"form": "in place of Ru, 1.0 Å from the plane", "such_places_per_nm2": 1.89, "r²SCAN": {"site_without_the_guest": {"neighbours": "1 N at a mean 2.15 Å and 9 Ru at a mean 2.68 Å", "Voronoi_volume_A3": 14.2}, "guest_to_neighbours_A": {"N": [2.16], "Ru": [2.66, 2.69, 2.7, 2.72, 2.76, 2.76, 2.8, 2.8, 2.82]}, "guest_Voronoi_volume_A3": 15.2, "largest_move_of_the_host_A": 0.13, "guest_Bader_charge_e": -0.05, "segregation_energy_eV": -0.44}}, {"form": "in place of Ru, 0.9 Å from the plane", "such_places_per_nm2": 1.89, "r²SCAN": {"site_without_the_guest": {"neighbours": "2 N at a mean 2.61 Å, 2 Si at a mean 2.66 Å and 9 Ru at a mean 2.70 Å", "Voronoi_volume_A3": 13.4}, "guest_to_neighbours_A": {"Si": [2.45, 2.84], "N": [2.53, 2.78], "Ru": [2.64, 2.65, 2.67, 2.68, 2.73, 2.76, 2.78, 2.83, 2.9]}, "guest_Voronoi_volume_A3": 14.1, "largest_move_of_the_host_A": 0.17, "guest_Bader_charge_e": -0.27, "segregation_energy_eV": -0.43}}, {"form": "in place of Ru, 1.0 Å from the plane (the tightest site)", "such_places_per_nm2": 1.89, "r²SCAN": {"site_without_the_guest": {"neighbours": "1 N at a mean 2.09 Å, 1 Si at a mean 2.44 Å and 9 Ru at a mean 2.68 Å", "Voronoi_volume_A3": 12.8}, "guest_to_neighbours_A": {"N": [2.1], "Si": [2.38], "Ru": [2.6, 2.65, 2.66, 2.7, 2.72, 2.74, 2.78, 2.81, 2.88]}, "guest_Voronoi_volume_A3": 13.4, "largest_move_of_the_host_A": 0.11, "guest_Bader_charge_e": -0.18, "segregation_energy_eV": -0.14}}], "lowest_form": {"segregation_energy_eV": {"r²SCAN": -0.87, "PBEsol": -0.84, "RPBE": -0.83}, "agreement": "The methods agree on the sign. In r²SCAN, PBEsol and RPBE the interface binds the guest. They span 0.04 eV, or 5% of the largest."}, "cohesion": {"method": "The cell is parted between its two materials by 13 Å of vacuum, with a dipole correction, and relaxed. The change in the work of separation is the guest's energy on the faces less that in its lowest form at the interface (Rice and Wang's measure), so a positive one strengthens it and a negative one embrittles it. This is ideal brittle parting, with no plasticity, and it matters only as far as the guest gathers there. r²SCAN relaxed 3 of the potential's forms on the faces. The two materials stay joined at the cell's second interface.", "lab_check": "This sort missed its lab check, of the sign of a guest's effect on adhesion. With the guest in the lowest form that counted on either face, r²SCAN (in some cases r²SCAN+rVV10) had the right sign in 12 of 13 cases where it lowers a measured adhesion, and in 6 of 11 where it raises one (3 of 11 before we found values on oxides' faces unsound, and stopped counting them). With the guest kept on the wire's face those were 9 of 13 and 9 of 11. Most of the measurements are loose, and a bare face can be far more reactive than a real one.", "doubts": ["Some of these results are doubtful; see the notes after them."], "with_the_guest_on_the_face_of_the_wire": {"form": "in place of Ru, 0.2 Å beyond the outermost plane of the face of Ru", "r²SCAN": {"site_without_the_guest": {"neighbours": "9 Ru at a mean 2.66 Å"}, "guest_to_neighbours_A": {"Ru": [2.73, 2.73, 2.73, 2.75, 2.75, 2.75, 2.75, 2.75, 2.75]}, "largest_move_of_the_host_A": 0.05, "guest_Bader_charge_e": -0.31, "change_in_work_function_eV": 0.0, "segregation_energy_eV": -0.9}, "change_in_work_of_separation_eV_per_guest": {"r²SCAN": -0.03, "PBEsol": -0.02, "RPBE": -0.07}, "at_this_coverage": {"r²SCAN": {"J_m2": 0.0, "percent_of_the_clean_work": -0.1}}, "agreement": "In RPBE it lowers the work of separation of the interface. In r²SCAN and PBEsol the value is within 0.05 eV of zero. They span 0.05 eV, or 71% of the largest."}, "with_the_guest_on_the_face_of_the_other_material": {"form": "added, 0.2 Å beyond the outermost plane of the face of Si3N4", "r²SCAN": {"guest_to_neighbours_A": {"N": [2.2, 2.34, 2.61], "Si": [2.46, 2.57]}, "largest_move_of_the_host_A": 0.32, "guest_Bader_charge_e": 0.14, "change_in_work_function_eV": -0.05, "segregation_energy_eV": -0.34}, "change_in_work_of_separation_eV_per_guest": {"r²SCAN": 0.53, "PBEsol": 0.49, "RPBE": 0.55}, "at_this_coverage": {"r²SCAN": {"J_m2": 0.05, "percent_of_the_clean_work": 2.0}}, "agreement": "The methods agree on the sign. In r²SCAN, PBEsol and RPBE it raises the work of this parting, which isn't the easiest. They span 0.06 eV, or 11% of the largest."}, "notes_on_the_results": {"doubts": ["So its faces are metastable, and the value of a guest that disturbs them is unsure by up to about 0.7 eV.", "The bare Si3N4 is rough and soft. "]}}, "structure": {"about": "The lowest form at the interface, relaxed in r²SCAN, in Å, from the guest outwards. The interface is normal to z.", "cell": [[13.522, 0.0, 0.0], [-6.761, 11.71, 0.0], [0.0, 0.0, 24.551]], "atoms": "Pd 0.00 0.00 0.00; Ru 1.34 2.27 -0.19; Ru -1.51 -2.22 -0.19; Ru -2.72 0.11 -0.21; Ru 1.32 -0.71 -2.28; Ru -1.35 2.38 -0.22; Ru -1.38 -0.72 -2.28; Ru 1.29 -2.42 -0.26; Si 1.64 -1.32 1.82; Ru 2.79 -0.01 -0.14; Ru -0.01 1.60 -2.29; N 0.92 2.08 1.85; N -1.51 -1.77 1.85; Si 0.37 1.10 3.14; N 1.11 -0.50 3.23; N -1.38 0.84 3.06; N 1.00 -2.98 1.87; Ru -0.09 -3.08 -2.26; Si -2.04 -0.81 3.15; Ru 2.70 1.58 -2.23; Si -0.77 -3.32 1.85; Ru -2.71 1.63 -2.26; N 3.36 -1.49 1.74; Si 1.92 3.46 1.86; Ru -0.02 0.06 -4.38; Si -2.48 2.23 3.15; Ru 3.98 -2.28 -0.17; N -3.58 2.23 1.84; Ru -3.96 2.48 -0.19; Ru 4.00 -0.77 -2.32; Ru -2.77 -3.07 -2.23; Ru 2.70 -3.06 -2.33; Ru -4.07 -0.71 -2.27; Ru -0.08 -4.71 -0.10; Ru 4.11 2.34 -0.12; Ru 1.39 3.93 -2.26; Ru -1.37 3.95 -2.26; Ru 0.11 4.76 -0.26; Ru -4.18 -2.31 -0.16; Si -1.01 4.57 1.83; N -3.79 -0.64 3.23; N 0.87 1.90 4.63; N -1.46 3.67 3.23; Si 1.59 -1.43 4.64; Ru 1.32 -2.28 -4.41; Ru -1.39 -2.29 -4.39; Ru 2.68 0.05 -4.41; N -1.59 -1.64 4.63; Ru -2.73 0.06 -4.39; Si -4.79 -0.71 1.84; Ru 1.35 2.40 -4.39; Ru -1.36 2.41 -4.39; Si 1.99 -4.48 1.80; N 0.75 4.83 1.88; Ru 2.74 -4.60 -0.36; Ru 5.38 0.01 -0.37; Ru -2.80 -4.64 -0.12; N -1.36 -4.17 3.25; Ru 2.78 4.72 -0.09; Ru -5.48 0.17 -0.26; Ru -2.68 4.82 -0.16; N 2.96 3.36 3.25; N 0.87 -3.05 4.63; Si 4.35 -1.62 3.15; Si -0.89 -3.25 4.66; N 3.35 -1.62 4.61; N 5.23 2.23 1.74; Ru -1.40 -5.39 -2.21; Ru 1.31 -5.42 -2.31; Si 1.92 3.32 4.66; Ru 4.04 3.93 -2.21; Ru 5.39 1.65 -2.32; Si -5.29 2.39 1.85; Ru -5.43 1.69 -2.27; Ru -4.06 4.00 -2.23; Si 5.84 0.58 1.80; N 0.88 -5.84 1.74; Si 0.38 1.04 6.06; N -3.42 2.27 4.63; N 1.11 -0.57 6.08; N -5.88 0.70 1.88; N -1.38 0.84 6.05; N 2.92 -4.48 3.27; N 5.37 -0.22 3.26; Ru -0.04 -4.63 -4.38; Ru -4.08 -2.27 -4.41; Ru 4.05 -2.29 -4.43; Ru 4.03 2.41 -4.38; Ru -4.07 2.42 -4.38; Si -2.09 -0.78 6.06; Ru -0.01 4.73 -4.40; Si 4.70 3.14 3.14; Si -0.90 4.55 4.64; Ru 5.39 -3.06 -2.25; N 0.87 4.74 4.63; Ru -1.37 -0.73 -6.55; Si -4.84 -0.59 4.64; Ru 1.35 -0.74 -6.55; Si 1.90 -4.48 4.67; Ru -0.02 1.64 -6.55; N -3.48 -5.57 1.74; Si -2.43 -5.57 3.14; Si -2.42 2.27 6.06; N 5.38 -3.06 3.10; Ru 2.69 -4.63 -4.40; Ru -2.72 -4.62 -4.39; Ru 5.38 0.06 -4.39; Ru -5.42 0.08 -4.40; Ru 2.70 4.73 -4.38; Ru -2.72 4.74 -4.41; Ru 6.78 -2.23 -0.17; Ru 5.41 -4.68 -0.17; Ru 6.75 -0.73 -2.33; Ru 4.10 -5.41 -2.33; Ru -0.02 -3.05 -6.53; N -3.85 -0.61 6.08; Ru 2.68 1.62 -6.54; Ru -5.41 4.83 -0.12; N -1.40 3.71 6.08; Ru -6.82 2.50 -0.09; Ru -2.74 1.62 -6.53; N 5.15 2.27 4.62; Si 4.65 -4.66 3.16; N -5.73 3.34 3.25; Si -5.17 2.47 4.66; N -1.39 -4.10 6.10; N 2.91 3.30 6.10; N -5.88 0.85 4.63; Si 5.88 0.66 4.66; Si 4.34 -1.63 6.05; Ru 2.68 -3.05 -6.56; N 5.04 -5.58 1.75; Ru -2.72 -3.06 -6.55; Ru 4.02 -0.72 -6.57; Ru -4.10 -0.73 -6.55; Ru 1.32 3.96 -6.54; N 0.89 1.88 7.50; Ru -1.37 3.98 -6.55; Si 1.59 -1.45 7.51; N -1.62 -1.64 7.50; N -3.40 -5.53 4.62; N 2.90 -4.51 6.10; N 5.37 -0.19 6.10; Ru -6.75 3.98 -2.21; N 0.87 -3.06 7.55; N 7.73 -2.10 1.75; Si 4.67 3.13 6.06; Si -0.88 -3.25 7.55; Si 7.13 -2.89 3.16; N 3.35 -1.61 7.49; Ru 5.39 -4.61 -4.43; Ru 6.72 -2.28 -4.44; Ru -6.78 2.42 -4.38; Ru -5.43 4.74 -4.39; Si 1.92 3.32 7.55; N -3.41 2.29 7.50; Si -2.42 -5.54 6.06; Ru -1.37 -5.39 -6.55; Ru 0.00 0.07 -8.61; Ru 1.33 -5.41 -6.57; Ru 5.38 1.62 -6.57; Ru 4.02 3.96 -6.55; N 5.38 -3.06 6.04; Ru -5.43 1.61 -6.54; Ru -4.08 3.96 -6.55; Si -6.40 4.96 3.14; Si -0.88 4.56 7.51; N 5.15 -5.54 4.61; Ru 8.06 -3.00 -2.33; Ru 6.72 -5.40 -2.33; Si 4.66 -4.68 6.05; Si -4.84 -0.58 7.51; N -5.65 3.33 6.10; N 0.88 4.75 7.55; Si 1.92 -4.49 7.54; Si 0.39 1.02 8.93; N 1.10 -0.60 8.94; Ru 5.39 -3.06 -6.58; Ru -2.73 0.03 -8.62; Ru -1.40 2.42 -8.62; Ru -1.37 -2.30 -8.69; N -1.38 0.84 8.96; Ru 2.67 0.08 -8.72; Ru 1.35 2.42 -8.69; Ru 1.36 -2.27 -8.74; N 7.64 -2.02 4.61; Si -2.10 -0.78 8.93; Ru 8.06 -4.59 -0.37; N 5.15 2.26 7.50; Ru -8.13 4.74 -0.22; Ru 4.04 -5.41 -6.57; Ru 6.75 -0.72 -6.56; N -5.88 5.78 4.62; Si -5.17 2.46 7.55; Si -2.41 2.28 8.93; Si 5.88 0.65 7.54; N 7.84 -4.47 3.27; N -5.89 0.84 7.55; N -3.86 -0.59 8.94; N -1.37 3.71 8.94; Si 7.14 -2.87 6.05; Ru 0.03 -4.60 -8.67; Ru 4.00 -2.26 -8.72; Ru -4.06 -2.28 -8.72; Ru 4.05 2.38 -8.70; N -8.14 4.75 3.04; Ru -4.10 2.41 -8.69; N -3.41 -5.52 7.50; Ru -0.05 4.76 -8.74; N -1.39 -4.11 8.99; Si 8.31 -5.27 1.80; N 2.91 3.30 8.99; Si 4.34 -1.63 8.92; Si -6.38 4.94 6.06; Ru 2.68 -4.60 -8.63; Ru 5.41 0.05 -8.63; Ru -6.77 3.96 -6.55; Ru -2.75 -4.62 -8.70; Ru 2.64 4.78 -8.67; Ru -2.74 4.73 -8.72; Ru -5.43 0.03 -8.74; Ru 8.10 -4.61 -4.40; Ru -8.13 4.75 -4.43; N 2.91 -4.50 8.99; N 5.38 -0.20 8.99; N 0.89 1.91 10.34; Si 4.67 3.13 8.94; N -1.59 -1.66 10.34; Si 1.56 -1.47 10.40; N 5.14 -5.54 7.49; Ru -1.36 -0.76 -10.64; Ru 0.00 1.66 -10.64; Si -2.42 -5.54 8.94; Ru 6.73 -5.42 -6.56; Ru 8.09 -3.05 -6.57; N 5.38 -3.06 8.94; N 7.65 -2.03 7.49; Ru 1.32 -0.70 -10.80; N 7.87 -4.49 6.10; Si 8.36 -5.36 4.66; N 3.32 -1.65 10.33; N 0.86 -3.08 10.53; Si -0.91 -3.27 10.47; Si 4.67 -4.67 8.92; Ru -2.78 1.62 -10.64; N -3.44 2.27 10.34; N -5.66 3.33 8.99; N -5.87 5.78 7.50; Ru 9.47 -5.41 -2.32; Si 1.95 3.30 10.47; Ru 0.00 -3.06 -10.74; N -8.14 4.75 6.04; Ru 5.38 -4.67 -8.72; Ru -6.79 2.35 -8.67; Ru 6.78 -2.26 -8.72; Ru 2.67 1.73 -10.82; Ru -5.42 4.77 -8.70; Si -0.85 4.54 10.40; Si -4.85 -0.55 10.40; Ru 4.02 -0.63 -10.77; Ru 1.32 3.98 -10.74; Si 1.93 -4.47 10.47; Ru -2.63 -3.11 -10.82; Ru -4.06 -0.72 -10.80; Ru -1.39 3.95 -10.80; N 0.90 4.74 10.53; Ru 2.68 -3.10 -10.86; Si 7.14 -2.88 8.92; N 5.19 2.23 10.34; Si 0.42 1.01 11.74; N 1.09 -0.54 11.72; N -1.38 0.84 11.74; Si -5.17 2.49 10.47; Si -2.13 -0.80 11.74; Ru -1.30 -5.39 -10.66; Si 5.89 0.63 10.47; Si -6.38 4.94 8.94; Ru 3.98 4.02 -10.66; N -5.89 0.87 10.53; Ru -5.45 1.60 -10.74; Ru 1.33 -5.42 -10.84; Si -2.42 2.31 11.74; Ru 5.37 1.63 -10.84; N -3.46 -5.54 10.34; Ru -4.17 3.91 -10.82; N -3.81 -0.61 11.72; Ru 5.38 -3.06 -10.69; N -1.42 3.67 11.72; Si 8.35 -5.35 7.54; Si 4.27 -1.68 11.75; N 2.97 3.10 11.89; N -1.59 -4.05 11.89; Ru 8.07 -4.63 -8.63; Ru 9.44 -5.40 -6.57; Ru 3.96 -5.46 -10.77; N 7.86 -4.49 8.99; Ru 6.70 -0.71 -10.86; Ru -8.14 4.75 -8.66; N 5.20 -5.55 10.33; N 7.64 -1.98 10.33; N -8.14 4.74 8.96; N 2.98 -4.44 11.90; Si 4.73 3.01 11.80; N 5.39 -0.29 11.90; Ru -6.81 3.89 -10.66; N 5.38 -3.06 11.71; N -5.86 5.84 10.34; Si -2.55 -5.53 11.80; Si 4.75 -4.71 11.75; N -5.51 3.47 11.89; Ru 8.18 -3.09 -10.77; Ru 6.76 -5.38 -10.86; Si 7.13 -2.79 11.75; Si -6.31 5.04 11.80; Si 8.33 -5.35 10.47; N 7.78 -4.46 11.90; N -8.14 4.74 11.73; Ru 9.45 -5.40 -10.84"}, "run_times": ["relaxations with the learned potential PET-MAD, which propose the guest's sites, 3 runs (96 to 318 atoms): 105 to 550 s each on 16 vCPUs (AMD EPYC, Intel Xeon).", "r²SCAN relaxation, 4 runs (96 to 97 atoms): 80 to 761 s each on 8 vCPUs (AMD EPYC, Intel Xeon).", "r²SCAN single point, with a search for lower electronic states, in the DFT code, 2 runs (96 atoms): 664 to 872 s each on 8 vCPUs (AMD EPYC).", "PBEsol stresses of the perfect crystal, for its lattice, in the DFT code (2 atoms): 13 s on 16 vCPUs (AMD EPYC).", "PBEsol single point, with a search for lower electronic states, in the DFT code, 2 runs (96 atoms): 578 to 662 s each on 8 vCPUs (AMD EPYC, Intel Xeon).", "RPBE stresses of the perfect crystal, for its lattice, in the DFT code (2 atoms): 13 s on 16 vCPUs (AMD EPYC).", "RPBE single point, with a search for lower electronic states, in the DFT code, 2 runs (96 atoms): 558 to 588 s each on 8 vCPUs (AMD EPYC, Intel Xeon).", "r²SCAN relaxation, 8 runs (318 atoms): 421 to 2,265 s each on 16 vCPUs (AMD EPYC, Intel Xeon, Intel Xeon 6975P-C).", "r²SCAN relaxation, 2 runs (318 atoms): 18 to 21 s each on one H100.", "r²SCAN single point, with a search for lower electronic states, in the DFT code, 2 runs (318 atoms): 98 to 161 s each on one H200.", "r²SCAN single point, with a search for lower electronic states, in the DFT code, 9 runs (318 to 319 atoms): 105 to 186 s each on one H100.", "PBEsol single point, with a search for lower electronic states, in the DFT code, 3 runs (318 to 319 atoms): 58 to 102 s each on one H100.", "PBEsol single point, with a search for lower electronic states, in the DFT code, 2 runs (318 atoms): 62 to 79 s each on one H200.", "RPBE single point, with a search for lower electronic states, in the DFT code, 3 runs (318 to 319 atoms): 66 to 109 s each on one H100.", "RPBE single point, with a search for lower electronic states, in the DFT code, 2 runs (318 atoms): 68 to 84 s each on one H200.", "r²SCAN relaxation (318 atoms): 30 s on one H200.", "r²SCAN relaxation, 3 runs (318 to 319 atoms): 461 to 1,133 s each on 32 vCPUs (Intel Xeon 6975P-C, Intel Xeon Platinum 8488C)."]}